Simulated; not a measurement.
{"formula": "Cs3Ca2CuCl9", "space_group": "C2/m", "property": "magnetic ground state among collinear orders", "method": {"name": "r²SCAN+rVV10", "program": "dft", "known_error": "On insulators without a U in our tests, it told rightly whether a magnet has a net moment or is an antiferromagnet in 124 of 135, missed measured ordered moments by 0.4 μB on average, and gave an order to 9 of 22 that really have none. Its competing phases and elements may have used any of our builds. Put on one zero, their energies agreed within 0.13 meV per atom in nine of ten, but about one magnetic run in fifty ended in another state."}, "notes": ["The moments are spins alone, and a site's is that within a sphere whose radius is about 0.4 of its atom's shortest bond.", "A label such as Cl4 counts that element's sites, in the structure's order.", "Without a U, the gap in r²SCAN+rVV10 of a compound with moments on an open d shell can be several times too narrow."], "caution": "Some of these results are doubtful; see the notes after them.", "structure": {"cell": {"a": 12.671, "b": 7.439, "c": 9.034, "beta": 91.7}, "sites": [["Cs", "2a", 0, 0, 0], ["Cs", "4i", 0.3374, 0, 0.3324], ["Ca", "4i", 0.3305, 0, 0.82], ["Cu", "2c", 0, 0, 0.5], ["Cl", "2b", 0, 0.5, 0], ["Cl", "4e", 0.25, 0.25, 0], ["Cl", "4i", 0.1441, 0, 0.6573], ["Cl", "8j", 0.0861, 0.2403, 0.3454]], "relaxed_in": "r²SCAN+rVV10", "starting_structure": "a calculated one from the Alexandria database"}, "values": {"magnetic_order": "ferromagnetic", "kind_of_order_is_decided_in_this_method": false, "net_moment_μB_per_formula_unit": 1.0, "magnetisation_T": 0.027, "site_moments_μB": {"Cu": 0.63, "Cl4": 0.03, "Cl3": 0.08}, "list_of_orders_from_another_structure_or_filling": [{"order": "spins opposed in 2/3 of the Cu–Cu pairs at 7.36 Å and all at 9.04 Å", "energy_meV_per_magnetic_atom": -39}, {"order": "spins opposed in 2/3 of the Cu–Cu pairs at 7.36 Å and none at 9.04 Å", "energy_meV_per_magnetic_atom": -39}, {"order": "parallel spins", "energy_meV_per_magnetic_atom": 0}, {"order": "spins opposed in none of the Cu–Cu pairs at 7.36 Å and all at 9.04 Å", "energy_meV_per_magnetic_atom": 0.5}]}, "ground_state": {"method": "r²SCAN+rVV10", "program": "dft", "energy_above_hull_meV_per_atom": 27}, "notes_on_the_results": {"notes": ["By their coarse meshes of k-points, the list's energies can be several meV off.", "The crystal's relaxation began in space group P-3m1 with 15 atoms in the primitive cell, and didn't keep that symmetry.", "The magnetic order is undecided, since the lowest states are too close to rank with confidence. One of them has opposed spins and no net moment, and the values are for another.", "No state is clearly lower than this one, of those found from seven collinear starts. The list's distances and energies, per Cu, are from rougher runs with fewer k-points, on the structure to which parallel spins first relaxed. With the two compared states relaxed and with the full k-points, the best other state (spins opposed in 2/3 of the pairs at 7.36 Å and none at 9.04 Å) lies 0.2 meV per Cu lower. That is so slight that parallel spins are shown by convention. The list leaves out the state without moments, which lies at +242. In the list, the states at 0 and +0.5 are metals.", "The starting structure's symmetry leaves electrons in a partly filled degenerate level, so strains that split it were tried too, and led to this state.", "Parallel spins gain 169 meV per Cu on leaving the crystal's symmetry, under which the electrons share a degenerate level's orbitals equally. That comes from filling some of those orbitals rather than others, together with the distortion, and mostly from the filling if the atoms hardly move.", "The list is from before parallel spins gained 169 meV per Cu, so its differences hold much of that gain, and aren't couplings of the spins."]}}